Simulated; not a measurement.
{"formula": "InNb6Te8", "space_group": "P-6", "property": "plasma frequency and Fermi velocity", "method": {"name": "r²SCAN", "program": "The DFT code and BoltzTraP2 26.3.1", "known_error": "In our tests on 28 metals, its plasma frequencies missed the measured ones by 13% in the median and were mostly too high, most of all in the magnets Fe and FeSn, at 1.7 and 2.6 times the measured."}, "notes": ["BoltzTraP2 interpolated the bands from 182 irreducible k-points. The sums over the Fermi surface are at 300 K, without spin–orbit coupling. The plasma frequency is Drude's, unscreened. All electrons are taken to have one mean free path λ, which isn't calculated. Correlations that make electrons heavier are left out."], "caution": "Some of these results are doubtful; see the notes after them.", "values": {"plasma_frequency_eV": 1.95, "rms_fermi_velocity_1e5_m_per_s": 3.19, "resistivity_times_mean_free_path_1e-16_ohm_m2": 44.3, "lowest_plasma_frequency_eV": 0.45, "highest_plasma_frequency_eV": 3.32, "resistivity_times_mean_free_path_along_best_axis_1e-16_ohm_m2": 15.6, "resistivity_times_mean_free_path_along_worst_axis_1e-16_ohm_m2": 548}, "structure": {"cell": {"a": 10.811, "c": 3.672}, "sites": [["In", "1a", 0, 0, 0], ["Nb", "3j", 0.4869, 0.0998, 0], ["Nb", "3k", 0.0997, 0.6102, 0.5], ["Te", "1c", "1/3", "2/3", 0], ["Te", "1f", "2/3", "1/3", 0.5], ["Te", "3j", 0.3383, 0.275, 0], ["Te", "3k", 0.0636, 0.3355, 0.5]], "relaxed_in": "r²SCAN", "starting_structure": "a calculated one from the Alexandria database"}, "ground_state": {"method": "r²SCAN", "program": "dft", "energy_above_hull_meV_per_atom": 23, "magnetic_order": "none"}, "notes_on_the_results": {"notes": ["The plasma frequency is 0.45 eV in the ab plane and 3.32 along c, with a root mean square of 1.95. On their own k-mesh, these sums have 0.35 states per eV and atom at the Fermi level.", "The resistivity times λ is 548 × 10⁻¹⁶ Ω m² in the ab plane and 15.6 along c, with a harmonic mean of 44.3.", "Its free electrons move almost only along one direction. Such a metal often opens a gap by a Peierls distortion, which needs a larger cell or less symmetry than the relaxation allows."]}, "run_times": {"this_property": ["r²SCAN single point with band energies, 5 runs (15 atoms, 176 k-points): from 15 s (bands at 35 k-points) to 77 s (bands at 320 k-points) on 16 vCPUs (AMD EPYC), summing to 3.8 min.", "BoltzTraP2, band interpolation and Boltzmann transport, 3 runs (15 atoms): from 2 s (4 bands, 35 irreducible k-points) to 2 s (4 bands, 182 irreducible k-points) on 4 vCPUs (Intel Xeon), summing to 6 s.", "Together these used 61 vCPU-minutes."]}}